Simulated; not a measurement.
{"formula": "CuNbO3", "space_group": "P2_1/c", "property": "surface energy and band edges", "of": {"face": "(1 0 0)", "termination": "O, with CuNbO at 1.10 Å beneath it as cut"}, "method": {"name": "r²SCAN on a slab, with HSE06 for the band edges that are marked so", "program": "dft", "known_error": "In our tests on ten faces, ionisation energies were on average 0.4 eV off in HSE06 and 0.8 in r²SCAN, and up to 1.1 and 1.7 too low (MgO), and seven faces' affinities 0.3 and 0.4 eV off on average, and up to 0.9 and 1.2; the surface energy is untested."}, "notes": ["The cut breaks 10.2 Nb–O (2.10 Å) bonds per nm², besides 10.2 Cu–O (2.75 Å) contacts, for the two new faces together.", "The slab is bare and stoichiometric. A learned potential (PET-OMat) chose its cut and starting positions, from which r²SCAN relaxed it, with its middle held. A reconstruction may have been missed.", "The remaining notes are on the crystal's structure and ground state.", "A real form can lie above another if it is made at high pressure or temperature. DFT can also misrank two forms, as r²SCAN puts rutile above anatase, and hcp Co above bcc.", "r²SCAN binds monovalent Cu in oxides too weakly against divalent Cu and the metal, by about 0.1 eV for each Cu atom in our test against measurement. So it makes Cu₂O unstable against CuO and Cu, though the real one is stable.", "r²SCAN puts Cu's and Ag's filled d levels too high, so such a compound's gap is typically 0.8 to 1.5 eV too narrow, and can close."], "caution": "Some of these results are doubtful; see the notes after them.", "structure": {"cell": {"a": 5.65, "b": 5.115, "c": 7.685, "beta": 95.35}, "sites": [["Cu", "4e", 0.2403, 0.2303, 0.0025], ["Nb", "4e", 0.2584, 0.732, 0.2815], ["O", "4e", 0.0527, 0.0646, 0.8079], ["O", "4e", 0.247, 0.6215, 0.0056], ["O", "4e", 0.437, 0.0549, 0.1917]], "relaxed_in": "r²SCAN", "starting_structure": "a measured one from the Crystallography Open Database", "slab": {"atoms": 60, "thickness_A": 16.9, "surface_cell": {"a": 5.12, "b": 7.68, "gamma": 90.0}}}, "values": {"surface_energy_J_per_m2": 0.84, "ionisation_energy_eV": 5.32, "electron_affinity_eV": 4.5, "ionisation_energy_hse06_eV": 6.08, "electron_affinity_hse06_eV": 4.26, "gap_at_face_eV": 0.83, "tensile_surface_stress_averaged_over_directions_N_per_m": -0.2, "outer_atoms_move_out_from_slab_middle_A": {"O": 0.07}}, "ground_state": {"method": "r²SCAN", "program": "dft", "energy_above_hull_meV_per_atom": 73, "magnetic_order": "none"}, "notes_on_the_results": {"notes": ["Relaxing moves Cu atoms by up to 1.1 Å, so the values are of a face that has rearranged, and may no longer end as it was cut.", "The surface stress isn't converged with thickness: a thinner slab gives 0.1 N/m.", "The remaining notes are on the crystal's structure and ground state.", "The crystal's relaxation began in space group Pc with 20 atoms in the primitive cell, and ended within 0.03 Å of the higher symmetry of space group P2_1/c.", "Another structure of this formula, a measured one (COD 1530352) in space group C2/m, lies 41 meV per atom below the crystal."]}, "run_times": {"this_property": ["The learned potential PET-OMat, first guess at the structure, which DFT may not use (20 atoms): 9 s on 4 vCPUs (Intel Xeon).", "The learned potential PET-OMat, screening and relaxations of candidate slabs, 5 runs: from 1.9 min (at most 128 atoms, 1 face) to 18 min (at most 128 atoms, 14 faces) on 16 vCPUs (AMD EPYC), summing to 31 min.", "r²SCAN relaxation in a fixed cell, 6 runs (cell with vacuum): from 46 s (40 atoms, 20 k-points, 6 steps) to 1.9 min (80 atoms, 12 k-points, 10 steps) on 16 vCPUs (AMD EPYC), summing to 6.7 min.", "r²SCAN single point, 12 runs: from 7 s (20 atoms, 150 k-points) to 72 s (80 atoms, 20 k-points, cell with vacuum) on 16 vCPUs (AMD EPYC), summing to 6.2 min.", "r²SCAN single point with band energies, 3 runs (cell with vacuum): from 86 s (60 atoms, 24 k-points, bands at 22 k-points) to 2.7 min (60 atoms, 30 k-points, bands at 38 k-points) on 16 vCPUs (AMD EPYC), summing to 6.7 min.", "r²SCAN single point with band energies, 2 runs (20 atoms, bands at 1 k-point): 23 s (80 k-points) and 24 s (72 k-points) on 4 vCPUs (AMD EPYC).", "HSE06 single point with band energies (20 atoms, 72 k-points, bands at 4 k-points): 78 s on 16 vCPUs (AMD EPYC).", "HSE06 single point, 3 runs (cell with vacuum): from 17 min (40 atoms, 12 k-points) to 31 min (60 atoms, 9 k-points) on 16 vCPUs (AMD EPYC), summing to 69 min.", "Together these used 32 vCPU-hours.", "These runs were for 3 cuts of its faces together."]}}